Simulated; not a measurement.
{"formula": "Zr3ZnS", "space_group": "Cmcm", "property": "electric field gradients and quadrupole couplings", "method": {"name": "r²SCAN", "program": "dft", "known_error": "In our tests on 74 crystals, 83 quadrupole couplings of various elements lay typically 10% from the measured ones, and within 25% four times in five, though small ones can be far off."}, "notes": ["The gradients are for atoms at rest. Vzz is the tensor's principal value of largest size. A coupling is the size of eQVzz/h, for the isotope's tabulated quadrupole moment Q (Stone, IAEA, INDC(NDS)-0833, 2021). A site's number counts its element's sites in the structure's order."], "caution": "Some of these results are doubtful; see the notes after them.", "values": {"sites": {"Zr1": {"Vzz_1e21_V_per_m2": -3.14, "asymmetry": 0.16, "isotope": "91Zr", "quadrupole_coupling_size_MHz": 13.4, "highest_NQR_line_MHz": 3.99}, "Zr2": {"Vzz_1e21_V_per_m2": -1.47, "asymmetry": 0.07, "isotope": "91Zr", "quadrupole_coupling_size_MHz": 6.24, "highest_NQR_line_MHz": 1.87}, "Zn": {"Vzz_1e21_V_per_m2": -2.04, "asymmetry": 0.85, "Vzz_axis": "along c", "isotope": "67Zn", "quadrupole_coupling_size_MHz": 6.01, "highest_NQR_line_MHz": 1.63}, "S": {"Vzz_1e21_V_per_m2": -1.58, "asymmetry": 0.3, "isotope": "33S", "quadrupole_coupling_size_MHz": 2.66, "highest_NQR_line_MHz": 1.35}}}, "structure": {"cell": {"a": 3.58, "b": 11.689, "c": 9.414}, "sites": [["Zr", "4c", 0, 0.0637, 0.25], ["Zr", "8f", 0, 0.3553, 0.0637], ["Zn", "4c", 0, 0.7434, 0.25], ["S", "4a", 0, 0, 0]], "relaxed_in": "r²SCAN", "starting_structure": "a calculated one from the Open Quantum Materials Database"}, "ground_state": {"method": "r²SCAN", "program": "dft", "energy_above_hull_meV_per_atom": 8, "magnetic_order": "none"}, "notes_on_the_results": {"notes": ["At Zr1, Zr2 and S, a coarser mesh of k-points may change the gradient by up to a quarter, or by 0.04 × 10²¹ V/m² where it is small.", "Where the asymmetry is near 1, Vzz's sign and axis say little."]}, "run_times": {"this_property": ["r²SCAN single point with electric field gradients, 2 runs (10 atoms): 14 s (960 k-points) and 23 s (2,304 k-points) on 16 vCPUs (AMD EPYC)."]}}